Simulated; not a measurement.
{"formula": "K5PaSe5", "space_group": "C2/m", "property": "effective masses", "method": {"name": "r²SCAN+rVV10 without spin–orbit coupling or phonons, as the bare bands' conductivity masses, averaged over each edge's carriers at 300 K", "program": "The DFT code and BoltzTraP2 26.3.1"}, "notes": ["A carrier's mass is the harmonic mean over directions.", "The distance to the next band is the least at one k-point, among the states within 0.1 eV of the edge.", "A density-of-states mass gives the effective density of states at 300 K, and can lie under the conductivity mass where a band isn't parabolic.", "Values are capped at 50 mₑ. A heavier mass is only rough, and the interpolation's noise can make it far too light.", "In reality an actinide's 5f bands are much changed by spin–orbit coupling and by correlation, which are left out, so the figures for any edge that is made of them are only a rough guide.", "Coordinates of k are in the reciprocal axes of the conventional cell.", "The remaining notes are on the crystal's structure and ground state.", "Few compounds of Pa have been made, so a missing competing phase is likelier than usual.", "The gap in r²SCAN+rVV10 is typically 20 to 30% too narrow, by our tests.", "With spin–orbit coupling a gap in r²SCAN+rVV10 is usually too narrow, so it needn't be nearer the real one than the gap without."], "caution": "Some of these results are doubtful; see the notes after them.", "values": {"electron_mass_mₑ": "over 50", "electron_masses_by_direction_mₑ": {"along b": 22, "at 12° from c": "over 50", "at 12° from the normal to the bc plane": "over 50"}, "electron_density_of_states_mass_mₑ": 26, "effective_density_of_conduction_states_at_300_K_per_cm3": 3.4e+21, "conduction_bottom_at": "zone-boundary point k = (0.5, 0.5, 0)", "distance_to_the_next_conduction_band_eV": 0.04, "hole_mass_mₑ": 5.3, "hole_masses_by_direction_mₑ": {"along b": 2.6, "at 26° from the normal to the ab plane": 8.7, "along [10−1]": 13}, "hole_density_of_states_mass_mₑ": 10, "effective_density_of_valence_states_at_300_K_per_cm3": 8.4e+20, "valence_top_at": "zone-boundary point k = (1, 0, −0.5)", "distance_to_the_next_valence_band_eV": 0.0}, "structure": {"cell": {"a": 14.913, "b": 6.094, "c": 8.846, "beta": 109.1}, "sites": [["K", "2a", 0, 0, 0], ["K", "4i", 0.3033, 0, 0.1825], ["K", "4i", 0.3242, 0, 0.6534], ["Pa", "2c", 0, 0, 0.5], ["Se", "2d", 0, 0.5, 0.5], ["Se", "4i", 0.1346, 0, 0.3513], ["Se", "4i", 0.1423, 0, 0.796]], "relaxed_in": "r²SCAN+rVV10", "starting_structure": "a calculated one from the Alexandria database"}, "ground_state": {"method": "r²SCAN+rVV10", "program": "dft", "energy_above_hull_meV_per_atom": 45, "magnetic_order": "none"}, "notes_on_the_results": {"notes": ["Electrons, whose edge lies at the zone-boundary point k = (0.5, 0.5, 0): 21.7 mₑ along b, 890 at 12° from c and 2000 at 12° from the normal to the bc plane, with a harmonic mean of 63. Their density-of-states mass, with all bands and valleys, is 26.4 mₑ. At the edge's own wavevector, the next band lies 0.04 eV higher. Among the states within 0.1 eV of the edge, that vertical distance is no smaller.", "The valence band comes within 0.02 eV of its top at the zone-boundary point k = (0.5, 0.5, 0) too."], "on_the_method": {"known_error": "We have no test on bands as narrow as its electrons' and holes', whose masses depend strongly on the functional, and whose real carriers often hop as small polarons."}}, "run_times": {"this_property": ["r²SCAN+rVV10 single point with band energies, 5 runs (11 atoms, 30 k-points): from 15 s (bands at 114 k-points) to 34 s (bands at 320 k-points) on 16 vCPUs (Intel Xeon), summing to 1.9 min.", "BoltzTraP2, band interpolation and Boltzmann transport (11 atoms, 10 bands, 415 irreducible k-points): 10 s on 4 vCPUs (AMD EPYC).", "Together these used 31 vCPU-minutes."]}}